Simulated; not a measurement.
{"formula": "KAuSe2", "space_group": "P4/mbm", "property": "relaxed structure and formation energy", "method": {"name": "r²SCAN+rVV10", "program": "dft", "known_error": "On compounds with a large volume per atom in our tests, it missed measured formation enthalpies by 0.06 eV per atom and volumes by 1.7% on average. Its competing phases and elements may have used any of our builds. Put on one zero, their energies agreed within 0.13 meV per atom in nine of ten, but about one magnetic run in fifty ended in another state."}, "notes": ["A learned potential took the relaxation's first steps, and DFT finished it. No distortion of lower symmetry was looked for, except any that an order of spins or orbitals brings, so the crystal may be unstable against one.", "The values with spin–orbit coupling rest on a further run, with no atom moved. All the others leave it out.", "The hull is built from a list of measured and predicted phases of these elements, in the same method. Most of those were relaxed by a learned potential and then loosely by DFT, which in a few left the potential's cell as it was.", "In our tests the cohesive energies of 22 transition metals missed by 0.4 eV per atom on average, and a compound carries its elements' errors in proportion.", "The formation energy is relative to bcc K, fcc Au and trigonal Se."], "caution": "Some of these results are doubtful; see the notes after them.", "structure": {"cell": {"a": 7.643, "c": 3.679}, "sites": [["K", "2a", 0, 0, 0], ["Au", "2d", 0, 0.5, 0], ["Se", "4h", 0.155, 0.655, 0.5]], "relaxed_in": "r²SCAN+rVV10", "before_relaxation": {"source": "a measured one from the Crystallography Open Database", "space_group": "P4/mbm", "cell": {"a": 7.699, "c": 3.665}, "sites": [["K", "2a", 0, 0, 0], ["Au", "2d", 0, 0.5, 0], ["Se", "4h", 0.1529, 0.6529, 0.5]]}}, "values": {"formation_energy_eV_per_atom": -0.683, "energy_above_hull_meV_per_atom": 0, "cohesive_energy_eV_per_atom": 3.22, "band_gap_eV": 0.96, "gap_is_direct": false, "least_direct_gap_eV": 1.28, "density_g_per_cm3": 6.09, "volume_Å3_per_atom": 26.87, "magnetic_order": "none", "formation_energy_with_spin_orbit_eV_per_atom": -0.689, "band_gap_with_spin_orbit_eV": 0.96, "least_direct_gap_with_spin_orbit_eV": 1.24, "dimensions_of_bonding": 3, "is_polar": false, "nearest_neighbours_Å": {"Au–Se": 2.49, "K–Se": 3.43}, "neighbours": {"K": "8 Se at 3.43 Å [KSe₈ cube]", "Au": "4 Se at 2.49 Å [AuSe₄ square, angles 85 to 95°]", "Se": "2 Au at 2.49 Å (95° apart) and 4 K at 3.43 Å"}, "shortest_distances_of_other_pairs_Å": {"K–K": 3.68, "Au–Au": 3.68, "K–Au": 3.82}, "lowest_mixture_of_other_formulas": [{"formula": "K2Se3", "space_group": "Cmc2_1", "share_of_atoms": 0.417, "formation_energy_eV_per_atom": -0.957, "structure_is_from": "the Materials Project"}, {"formula": "AuSe", "space_group": "C2/m", "share_of_atoms": 0.333, "formation_energy_eV_per_atom": -0.088, "structure_is_from": "the Materials Project"}, {"formula": "KAuSe", "space_group": "Cmcm", "share_of_atoms": 0.25, "formation_energy_eV_per_atom": -0.803, "structure_is_from": "the Materials Project"}], "energy_above_that_mixture_meV_per_atom": -54}, "measured": ["Measured at an unlisted temperature: a = 7.699 Å and c = 3.665 Å (Park and Kanatzidis, Journal of Alloys and Compounds, 1997; COD 1510206). The relaxed volume is 1.1% smaller. In the measured cell, the relaxed fractional coordinates put every atom within 0.03 Å of its measured place.", "Measured: volume 27.16 Å³/atom (diffraction)."], "notes_on_the_results": {"notes": ["Through its 4 Se, Au shares edges with 2 Au. That count leaves out K.", "Learned potentials relaxed some other structures of this formula and put them higher, and DFT didn't calculate them, so one may still be lower. The nearest is in space group P2_1/c, and is estimated to lie about 35 meV per atom higher.", "The relaxed crystal is itself among the listed phases, one from the Materials Project, and the Materials Project or the COD lists a sample in its space group.", "No moments survive from a start with parallel spins.", "The band gap is indirect, from Γ to a point near k = (0.5, 0.5, 0.22). The least direct gap lies at a point near k = (0, 0, 0.21). Here k is in the reciprocal axes of the conventional cell.", "At its size, the gap in r²SCAN+rVV10 is typically 20 to 40% too narrow, by our tests, and can be under half the real one."]}, "run_times": {"relaxation_and_ground_state": ["r²SCAN+rVV10 single point, 3 runs (8 atoms): from 10 s (72 k-points) to 15 s (180 k-points) on 4 vCPUs (AMD EPYC), summing to 36 s.", "r²SCAN+rVV10 relaxation (8 atoms, 54 k-points, 5 steps): 12 s on 4 vCPUs (AMD EPYC).", "r²SCAN+rVV10 single point with band energies (8 atoms, 108 k-points, bands at 85 k-points): 5 s on 16 vCPUs (AMD EPYC).", "r²SCAN+rVV10 single point with band energies (8 atoms, 108 k-points, bands at 15 k-points): 14 s on 4 vCPUs (AMD EPYC).", "r²SCAN+rVV10+SOC single point with band energies (8 atoms, 72 k-points, bands at 14 k-points): 10 s on 16 vCPUs (AMD EPYC).", "Together these used 8.1 vCPU-minutes."]}}